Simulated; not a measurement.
{"formula": "Li3CeSe3", "space_group": "R-3", "property": "Bader charges", "method": {"name": "r²SCAN, with Bader's analysis of the density", "program": "our DFT code", "known_error": "In our tests on over 100 crystals, our DFT code's and VASP's mean charges of an element differed by 0.01 e in the median, and by about 0.3 e at most, in perchlorates, where our DFT code's match a calculation with all the electrons."}, "notes": ["A Bader charge is not an oxidation state: in a salt it's usually smaller, and in an alloy it also counts how the atoms share the space.", "Our own script averages the atoms' charges, and gives any maximum of the density on a bond between two like atoms of a non-metal or metalloid to those atoms.", "The remaining notes are on the crystal's structure and ground state.", "r²SCAN leaves the 4f electron of trivalent Ce at the Fermi level, which can make an insulator a metal. A partly filled 4f shell has several states in r²SCAN, and a calculation can end in one that is up to 0.1 eV per atom above the lowest.", "r²SCAN can choose the wrong magnetic order, or give one to a crystal that really has none."], "caution": "The crystal's structure or ground state is in some doubt; see the notes after the results.", "structure": {"cell": {"a": 7.437, "c": 20.778}, "sites": [["Li", "18f", 0.0085, 0.3102, 0.1228], ["Ce", "6c", 0, 0, 0.3337], ["Se", "18f", 0.0034, 0.3598, 0.9145]], "relaxed_in": "r²SCAN", "starting_structure": "a calculated one from the Alexandria database"}, "values": {"mean_charges_e": {"Li": 0.88, "Ce": 1.81, "Se": -1.49}, "mean_basin_volumes_Å3": {"Li": 3.9, "Ce": 21.3, "Se": 43.8}}, "ground_state": {"method": "r²SCAN", "program": "our DFT code", "energy_above_hull_meV_per_atom": 7, "magnetic_order": "antiferromagnetic"}, "notes_on_the_results": {"notes": ["The remaining notes are on the crystal's structure and ground state.", "Beside the open 4f shell of trivalent Ce, the gap in r²SCAN usually opens at the 4f levels, and one of this size was typically a third of HSE06's in our tests."]}, "run_times": {"this_property": ["Our DFT code, r²SCAN single point with Bader charges (14 atoms, 5×5×5 k-mesh, spin-polarised): 2.2 min on 16 vCPUs (Intel Xeon)."]}}